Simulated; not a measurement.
{"formula": "Nb4W5", "space_group": "I4/mmm", "property": "plasma frequency and Fermi velocity", "method": {"name": "r²SCAN", "program": "The DFT code and BoltzTraP2 26.3.1", "known_error": "In our tests on 28 metals, its plasma frequencies missed the measured ones by 13% in the median and were mostly too high, most of all in the magnets Fe and FeSn, at 1.7 and 2.6 times the measured."}, "notes": ["BoltzTraP2 interpolated the bands from 2418 irreducible k-points. The sums over the Fermi surface are at 300 K, without spin–orbit coupling. The plasma frequency is Drude's, unscreened. All electrons are taken to have one mean free path λ, which isn't calculated. Correlations that make electrons heavier are left out."], "structure": {"cell": {"a": 9.678, "c": 3.205}, "sites": [["Nb", "8i", 0.3279, 0, 0], ["W", "2a", 0, 0, 0], ["W", "8h", 0.334, 0.334, 0]], "relaxed_in": "r²SCAN", "starting_structure": "a calculated one from the Alexandria database"}, "values": {"plasma_frequency_eV": 6.79, "rms_fermi_velocity_1e5_m_per_s": 7.39, "resistivity_times_mean_free_path_1e-16_ohm_m2": 8.4, "lowest_plasma_frequency_eV": 6.42, "highest_plasma_frequency_eV": 7.46, "resistivity_times_mean_free_path_along_best_axis_1e-16_ohm_m2": 6.98, "resistivity_times_mean_free_path_along_worst_axis_1e-16_ohm_m2": 9.36}, "ground_state": {"method": "r²SCAN", "program": "dft", "energy_above_hull_meV_per_atom": 19, "magnetic_order": "none"}, "notes_on_the_results": {"notes": ["The plasma frequency is 6.42 eV in the ab plane and 7.46 along c, with a root mean square of 6.79. On their own k-mesh, these sums have 0.54 states per eV and atom at the Fermi level.", "The resistivity times λ is 9.36 × 10⁻¹⁶ Ω m² in the ab plane and 6.98 along c, with a harmonic mean of 8.40."]}, "run_times": {"this_property": ["r²SCAN single point with band energies (9 atoms, 375 k-points, bands at 78 k-points): 19 s on 4 vCPUs (AMD EPYC).", "r²SCAN single point with band energies, 9 runs (9 atoms, 375 k-points): from 6 s (bands at 150 k-points) to 27 s (bands at 1,209 k-points) on 16 vCPUs (AMD EPYC), summing to 2.1 min.", "BoltzTraP2, band interpolation and Boltzmann transport, 5 runs (9 atoms, 12 bands): from 24 s (78 irreducible k-points) to 80 s (2,418 irreducible k-points) on 4 vCPUs (AMD EPYC), summing to 3.6 min.", "Together these used 50 vCPU-minutes."]}}